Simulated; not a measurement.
{"formula": "Ni4B3", "space_group": "Pnma", "property": "lattice thermal conductivity", "of": {"temperature_K": 600}, "method": {"name": "the phonons' Boltzmann equation with three-phonon, four-phonon and isotope scattering but none by electrons, and wave-like tunnelling between branches, on forces from r²SCAN", "program": "The DFT code, phono3py 4.13 and FourPhonon 1.3, with our own scripts for the force constants", "known_error": "In our test on six metals, against the lattice's part in published calculations that have the electrons' scattering, three came within 15% and three were about 2 to 4 times too high, and four carbides and nitrides that we checked for their high values were 4 to 9 times too high."}, "notes": ["The conductivity is a mean over directions, for the perfect lattice as it is at 0 K, whether or not that survives to this temperature.", "The force constants were fitted to the forces in 50 randomly displaced supercells, without the long-range forces of Born charges, which need a gap.", "In r²SCAN the crystal has no gap, or one of under 0.1 eV. Heat that electrons carry, which is most of a good metal's, is left out, and so is their scattering of phonons. In our test, InAs, InSb and black phosphorus, whose calculated gaps are under 0.1 eV, came within 13% of their measured conductivities. Cu, TiC and θ-TaN came within 15% of the lattice's part in published calculations that have that scattering, but W was 4 times as high. Al was about 2 to 3.5 times as high as published even without it. TiN, HfN, TaC and NbC, which were checked for their high values, were 4 to 9 times as high as published lattice parts.", "The strongest bonds set the cubic forces' share, which says little of a loosely held atom.", "The carriers' medians are weighted by the heat that each mode carries, and that of the free path needn't be the product of the other two. These medians follow whichever modes still carry the heat, so more scattering can raise them.", "Branches are counted from the lowest at each wavevector.", "The phonons' mesh has 195 wavevectors, and a listed mode's share of the heat is that of all its equivalent wavevectors together. The modes nearest Γ also stand for the longer waves that the mesh misses, so their shares, and those of the lowest frequencies, depend on the mesh.", "Tunnelling between branches is in the conductivity, and is left out of the shares of the heat and of the medians.", "An element's sites are numbered in the order in which the structure lists them.", "The heat capacity and the diffusivity too are the vibrations' alone.", "The supercells' electrons are smeared by 0.2 eV, which weakens any anomaly that comes from the Fermi surface.", "Wavevectors q are in the reciprocal axes of the conventional cell."], "structure": {"cell": {"a": 11.835, "b": 2.981, "c": 6.512}, "sites": [["Ni", "4c", 0.0503, 0.25, 0.251], ["Ni", "4c", 0.1231, 0.25, 0.6694], ["Ni", "4c", 0.2995, 0.25, 0.8817], ["Ni", "4c", 0.3515, 0.25, 0.4927], ["B", "4c", 0.0253, 0.25, 0.9371], ["B", "4c", 0.2426, 0.25, 0.185], ["B", "4c", 0.4604, 0.25, 0.9782]], "relaxed_in": "r²SCAN", "starting_structure": "a measured one from the Crystallography Open Database"}, "values": {"conductivity_W_per_m_K": 4.1, "conductivity_by_axis_W_per_m_K": {"a": 3.5, "b": 4.8, "c": 3.9}, "isotopically_pure_conductivity_W_per_m_K": 4.1, "conductivity_in_100_nm_grains_W_per_m_K": 3.3, "conductivity_by_axis_within_one_100_nm_grain_W_per_m_K": {"a": 3.0, "b": 3.7, "c": 3.2}, "frequency_below_which_heat_is_carried_in_100_nm_grains_cm-1": {"50%": 95, "90%": 218}, "percent_of_heat_by_the_lowest_three_branches_in_100_nm_grains": 52, "lattice_thermal_diffusivity_mm2_per_s": 0.87, "isochoric_heat_capacity_MJ_per_m3_K": 4.69, "heat_carriers": {"median_free_path_nm": 14, "median_speed_km_per_s": 3.5, "median_lifetime_ps": 3.8, "percent_of_heat_capacity_that_carries_half_the_heat": 0.55}, "frequency_below_which_heat_is_carried_cm-1": {"50%": 84, "90%": 198}, "percent_of_heat_by_frequency_cm-1": {"0 to 50": 14, "50 to 75": 30, "75 to 100": 21, "100 to 125": 11, "125 to 150": 7, "150 to 175": 4, "175 to 200": 3, "200 to 225": 3, "225 to 250": 2, "over 250": 5}, "percent_of_heat_by_branch": {"1": 21, "2": 15, "3": 23, "4": 7, "5": 10, "6": 1, "7 to 84": 23}, "modes_that_carry_the_most_heat": [{"branch": 3, "at": "q = (0, 1/13, 0)", "equivalent_wavevectors": 2, "frequency_cm-1": 60, "speed_km_per_s": 6.6, "lifetime_ps": 26, "percent_of_heat": 9.9}, {"branch": 3, "at": "q = (0, 0, 1/5)", "equivalent_wavevectors": 2, "frequency_cm-1": 72, "speed_km_per_s": 6.5, "lifetime_ps": 9.6, "percent_of_heat": 4.5}, {"branch": 5, "at": "q = (1/3, 0, 1/5)", "equivalent_wavevectors": 4, "frequency_cm-1": 95, "speed_km_per_s": 5.9, "lifetime_ps": 5.0, "percent_of_heat": 3.2}, {"branch": 5, "at": "q = (1/3, 1/13, 0)", "equivalent_wavevectors": 4, "frequency_cm-1": 95, "speed_km_per_s": 6.8, "lifetime_ps": 3.9, "percent_of_heat": 3.0}, {"branch": 1, "at": "q = (1/3, 1/13, 1/5)", "equivalent_wavevectors": 8, "frequency_cm-1": 55, "speed_km_per_s": 3.5, "lifetime_ps": 7.0, "percent_of_heat": 2.7}, {"branch": 1, "at": "q = (1/3, 1/13, 0)", "equivalent_wavevectors": 4, "frequency_cm-1": 42, "speed_km_per_s": 3.1, "lifetime_ps": 16, "percent_of_heat": 2.6}, {"branch": 4, "at": "q = (1/3, 0, 0)", "equivalent_wavevectors": 2, "frequency_cm-1": 68, "speed_km_per_s": 5.4, "lifetime_ps": 7.7, "percent_of_heat": 2.4}, {"branch": 3, "at": "q = (0, 1/13, 1/5)", "equivalent_wavevectors": 4, "frequency_cm-1": 97, "speed_km_per_s": 5.9, "lifetime_ps": 3.7, "percent_of_heat": 2.2}], "heat_capacity_weighted_anharmonic_linewidth_percent_of_frequency": 3.7, "cubic_forces_at_classical_thermal_displacements_percent_of_harmonic": 25, "four_phonon_percent_of_heat_carrying_phonons_scattering": 11, "tunnelling_percent_of_conductivity": 15}, "ground_state": {"method": "r²SCAN", "program": "dft", "energy_above_hull_meV_per_atom": 0, "magnetic_order": "none"}, "notes_on_the_results": {"notes": ["The conductivity would be 11% higher without four-phonon scattering, and unchanged in the relaxation-time approximation.", "Our own correction for the longest sound waves, which phono3py's mesh samples poorly, gives 15% of the conductivity.", "The grains' walls are taken to scatter every phonon. The conductivity in grains includes 0.62 W/(m K) of tunnelling, which was calculated again with the walls' scattering added to the modes' widths. The values by axis within one grain include tunnelling.", "Tunnelling isn't calculated again for the mean values without four-phonon scattering and with one isotope of each element, but is held at 0.62 W/(m K).", "By the fitted force constants, the lowest optical mode at Γ is 91 cm⁻¹, moving the atoms mostly along c, with 90% of its kinetic energy on Ni (34% on Ni4 and 33% on Ni1) and 10% on B; and the lowest mode of the waves that double the cell, at q = (1/2, 0, 0), is 51 cm⁻¹, moving the atoms mostly along c, with 89% of its kinetic energy on Ni (24% on Ni4 and 22% on Ni1) and 11% on B. A mode can be low because its atoms are heavy, so these shares needn't show which atom is held most loosely.", "A separate calculation of its harmonic spectrum, by frozen waves, found no imaginary mode at its own wavevectors."]}, "run_times": {"this_property": ["Drawing of randomly displaced supercells: 2 s on 4 vCPUs (AMD EPYC).", "r²SCAN single point, 54 runs: from 36 s (84 atoms, 24 k-points) to 2.7 min (140 atoms, 48 k-points) on 16 vCPUs (AMD EPYC), summing to 72 min.", "phono3py and FourPhonon, phonon Boltzmann transport with three-phonon scattering and randomly sampled four-phonon processes, after a fit of force constants to given forces (28 atoms, 195 three-phonon q-points): 5.8 min on 16 vCPUs (AMD EPYC).", "Together these used 21 vCPU-hours."]}}